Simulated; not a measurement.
{"formula": "WNi4Cu", "space_group": "C2/m", "property": "magnetic ground state among collinear orders", "method": {"name": "r²SCAN", "program": "dft", "known_error": "On metals of V to Ni other than oxides and halides in our tests, it told rightly whether a magnet has a net moment or is an antiferromagnet in 82 of 96, made strong magnets' net moments 14% too large on average, and gave moments to 13 of 22 that have no magnetic order. Its competing phases and elements may have used any of our builds. Put on one zero, their energies agreed within 0.13 meV per atom in nine of ten, but about one magnetic run in fifty ended in another state."}, "notes": ["The moments are spins alone, and a site's is that within a sphere whose radius is about 0.4 of its atom's shortest bond.", "A label such as Ni1 counts that element's sites, in the structure's order.", "The values with spin–orbit coupling rest on a further run, with no atom moved and the spins started along c. All the others leave it out.", "Moments that are too large can reverse the polarisation's sign, as they do in iron.", "In our tests r²SCAN made most magnetic metals' net moments too large, a few by over half. A weak moment can be several times too large, and even a large one may not be real."], "caution": "Some of these results are doubtful; see the notes after them.", "values": {"magnetic_order": "ferromagnetic", "kind_of_order_is_decided_in_this_method": false, "net_moment_μB_per_formula_unit": 0.58, "magnetisation_T": 0.099, "site_moments_μB": {"W": 0.04, "Ni1": 0.05, "Ni2": 0.22}, "spin_polarisation_at_fermi_level_percent": -12, "with_spin_orbit": {"sizes_of_spin_moments_μB": {"Ni": {"from": 0.05, "to": 0.22}}, "net_spin_moment_μB_per_formula_unit": 0.59}, "without_it_on_the_same_k_points": {"sizes_of_spin_moments_μB": {"Ni": {"from": 0.06, "to": 0.25}}, "net_spin_moment_μB_per_formula_unit": 0.66}, "list_of_orders": [{"order": "parallel spins", "energy_meV_per_magnetic_atom": 0}, {"order": "no moments", "energy_meV_per_magnetic_atom": 3.1}]}, "structure": {"cell": {"a": 4.361, "b": 7.57, "c": 4.362, "beta": 107.89}, "sites": [["W", "2a", 0, 0, 0], ["Ni", "4g", 0, 0.3341, 0], ["Ni", "4h", 0, 0.1668, 0.5], ["Cu", "2d", 0, 0.5, 0.5]], "relaxed_in": "r²SCAN", "starting_structure": "a calculated one from the Alexandria database"}, "ground_state": {"method": "r²SCAN", "program": "dft", "energy_above_hull_meV_per_atom": 91}, "notes_on_the_results": {"notes": ["By their coarse meshes of k-points, the list's energies can be several meV off.", "The polarisation is averaged over about 0.1 eV, and is negative since it favours the minority spin.", "The magnetic order is undecided, since the lowest states are too close to rank with confidence. One of them has no moments, and the values are for another. DFT often gives a metal weak moments that the real one lacks, so this one's may not be real.", "This is the lowest state found from 13 collinear starts. The list's distances and energies, per magnetic atom, are from rougher runs with fewer k-points, on the structure relaxed from parallel spins. With the two compared states relaxed and with the full k-points, the best other state lies 2.3 meV per magnetic atom higher. The atoms that count as magnetic here are half of the Ni."]}}